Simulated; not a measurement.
{"formula": "Sr2Pt3CuZn4", "space_group": "P-4m2", "property": "Bader charges", "method": {"name": "r²SCAN, with Bader's analysis of the density", "program": "our DFT code", "known_error": "In our tests on over 100 crystals, our DFT code's and VASP's mean charges of an element differed by 0.01 e in the median, and by about 0.3 e at most, in perchlorates, where our DFT code's match a calculation with all the electrons."}, "notes": ["Sites are numbered by element in the order of the structure's list, and are given only where an element's atoms differ by 0.05 e or more.", "A Bader charge is not an oxidation state: in a salt it's usually smaller, and in an alloy it also counts how the atoms share the space.", "Our own script averages the atoms' charges, and gives any maximum of the density on a bond between two like atoms of a non-metal or metalloid to those atoms.", "Electrons between the atoms, as in an electride, count as an atom's unless the density has a maximum there.", "The values leave out spin–orbit coupling."], "values": {"mean_charges_e": {"Sr": 1.43, "Pt": -1.26, "Cu": -0.14, "Zn": 0.27}, "charges_of_unlike_sites_e": {"Pt1": -1.13, "Pt2": -1.32, "Zn1": 0.36, "Zn2": 0.37, "Zn3": 0.17}, "mean_basin_volumes_Å3": {"Sr": 18.0, "Pt": 26.9, "Cu": 16.7, "Zn": 14.8}}, "structure": {"cell": {"a": 4.288, "c": 10.49}, "sites": [["Sr", "2g", 0, 0.5, 0.248], ["Pt", "1a", 0, 0, 0], ["Pt", "2g", 0, 0.5, 0.6342], ["Cu", "1b", 0.5, 0.5, 0], ["Zn", "1c", 0.5, 0.5, 0.5], ["Zn", "1d", 0, 0, 0.5], ["Zn", "2g", 0, 0.5, 0.8752]], "relaxed_in": "r²SCAN", "starting_structure": "a calculated one from the Alexandria database"}, "ground_state": {"method": "r²SCAN", "program": "our DFT code", "energy_above_hull_meV_per_atom": 25, "magnetic_order": "none"}, "run_times": {"this_property": ["Our DFT code, r²SCAN single point with Bader charges (10 atoms, 432 k-points): 49 s on 4 vCPUs (AMD EPYC)."]}}